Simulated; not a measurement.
{"subject": "Diffusion of Ru in place of Ti, with one Ti vacancy, along the Σ3 (112)[1-10] symmetric tilt boundary of TiN (rock salt)", "series": ["Vacancies, alone or with a guest, diffusing along the Σ3 (112)[1-10] symmetric tilt boundary of TiN (rock salt), in which the moving element changes", "Diffusion of Ru in place of Ti, with one Ti vacancy, along grain boundaries of TiN (rock salt), in which the boundary changes"], "method": "Plane-wave PAW r²SCAN, at a cutoff of 510 eV, with no spin–orbit coupling, zero-point energy, tunnelling or entropy. The periodic cell has 240 sites and one defect, 9.5 Å from its images. Its size is fixed, as are the atoms at its second boundary, 13.4 Å away. The perfect crystal's cell has 128 sites, and meshes that are about as dense. A learned potential proposed the defect's forms and the hops between them, some of several atoms at once, within about 4.5 Å of the boundary. An optimiser of ours then relaxed on r²SCAN's forces the forms that might be lowest, and the forms and saddles of the lowest routes, aiming at 0.03 eV/Å, on 4 k-points and with a Gaussian smearing of 0.25 eV. Those runs had no spin. It passed by those of the host's hops that the potential, corrected by the case's DFT results, put about 0.3 eV or more under their route's top. Hops in which atoms pass from site to site in a ring round the cell were left out. Each relaxed hop was traced from end to end, in steps that move no atom by more than about 1 Å, so a short one may have no points but its ends and its top. No frequencies were calculated. Each energy is a single point on 24 k-points, with a search for lower electronic states, extrapolated from a smearing of 0.15 eV. There the program solves a few k-points and interpolates to the rest, and the search's trials take a coarser mesh. The other methods are such single points on r²SCAN's deciding structures, on 24 k-points, scaled to their own volume of TiN: PBEsol (480 eV, lengths × 0.9931) and RPBE (480 eV, lengths × 1.01). Lengths, charges and moments are r²SCAN's. A route is a chain of hops that carries Ru on without end, at least partly along the named direction, and its migration barrier is its highest point over that defect's lowest form. A guest and its vacancy or extra atom travel together, within about half the cell's width, so routes on which they part are left out. Of the host's atoms only Ti was sent from site to site, so forms and routes with antisites weren't sought, though any that turned up count. They could raise or lower the barrier. Each migration barrier counts from the lowest state in its own cell, so where the boundary binds the mover it can have a higher one than the crystal and still carry more.", "known_errors": "In random cases without a gap, a second search, twice as hard and on another potential, changed the easiest direction's value by 0.03 eV on average (2% of the mean value), and by over 0.1 eV in 4 of 32, and the other direction's by 0.02 eV on average (1% of the mean value), and by over 0.1 eV in 3 of 32. In tests, mostly of metals' grain boundaries, a new search in a cell of about twice the area changed the easiest direction's value by 0.15 eV on average (8% of the mean value), and by over 0.1 eV in 7 of 12, and the other direction's by 0.13 eV on average (6% of the mean value), and by over 0.1 eV in 3 of 11. One ordered boundary or interface at 0 K isn't a real one, which is more disordered and has many routes.", "lab_check": "Too few measurements could be compared to pass or fail our migration barriers in conducting compounds. The mean error of r²SCAN was 1.56 eV for 3 loosely measured activation energies of guests in films of TiN (205% of their size, with all of ours too high). Such measurements disagree widely, and a film may have open gaps between its grains.", "clean_boundary": {"method": "r²SCAN", "crystal": "rock salt", "sigma": 3, "disorientation_deg": 60.0, "energy_J_m2": 2.389, "excess_volume_A": 0.42, "roomiest_hole_radius_A": 1.92, "roomiest_hole_radius_in_the_bulk_A": 1.83, "repeat_in_coincidence_cells": 1, "found_by": "A search of 555 trials on interatomic potentials, ranked by the learned PET-MAD, varied the grains' slide, the boundary's number of atoms and its repeat, at the crystal's composition. r²SCAN relaxed the lowest candidates, and this is the lowest of those that ended soundly, or the simplest that ties with it."}, "in_the_perfect_crystal": [{"defect": "Ru in place of Ti, with one Ti vacancy", "searched": {"PET-MAD": {"starts": 20, "forms": 5, "paths": 13}, "r²SCAN": {"forms": 4, "paths": 2}}, "forms": [{"form": "A", "Ru": {"neighbours_A": {"N": [2.12, 2.15, 2.15, 2.15, 2.15, 2.16]}, "next_atom_beyond_those_A": 2.96, "Voronoi_volume_A3": 9.9, "from_the_nearest_Ti_site_A": 0.02, "Bader_charge_e": 0.96}, "emptiest_Ti_site_before_it_was_emptied": {"neighbours_A": {"N": [2.12, 2.12, 2.12, 2.12, 2.12, 2.12]}, "next_atom_beyond_those_A": 2.99, "Voronoi_volume_A3": 9.5}, "nearest_atom_to_that_site_now_A": 2.13, "Ru_to_that_A": 4.25, "over_the_lowest_form_eV": {"r²SCAN": 0.0}}, {"form": "B", "Ru": {"neighbours_A": {"N": [2.12, 2.12, 2.14, 2.14, 2.2, 2.2]}, "next_atom_beyond_those_A": 2.89, "Voronoi_volume_A3": 9.9, "from_the_nearest_Ti_site_A": 0.09, "Bader_charge_e": 1.02}, "emptiest_Ti_site_before_it_was_emptied": {"neighbours_A": {"N": [2.12, 2.12, 2.12, 2.12, 2.12, 2.12]}, "next_atom_beyond_those_A": 2.99, "Voronoi_volume_A3": 9.5}, "nearest_atom_to_that_site_now_A": 2.17, "Ru_to_that_A": 2.9, "over_the_lowest_form_eV": {"r²SCAN": 0.28}}], "main_hops": [{"hop": 1, "between_forms": ["B", "B"], "atoms_that_move_A": [["Ru", 2.82]], "Ru_at_the_top": {"neighbours_A": {"N": [1.92, 1.92, 2.22, 2.22], "Ti": [2.4, 2.4]}, "next_atom_beyond_those_A": 2.85, "Voronoi_volume_A3": 11.3, "Bader_charge_e": 0.75, "moment_muB": 0.69}, "top_over_its_two_ends_eV": {"r²SCAN": [2.74, 2.74]}, "top_over_the_lowest_form_eV": {"r²SCAN": 3.02}}, {"hop": 2, "between_forms": ["B", "B"], "atoms_that_move_A": [["Ti", 2.82]], "Ti_at_the_top": {"neighbours_A": {"N": [1.86, 1.87, 2.09, 2.09]}, "next_atom_beyond_those_A": 2.42, "Voronoi_volume_A3": 10.7, "Bader_charge_e": 1.86}, "top_over_its_two_ends_eV": {"r²SCAN": [3.35, 3.35]}, "top_over_the_lowest_form_eV": {"r²SCAN": 3.64}}], "lowest_route_in_any_direction": {"hops_in_a_repeat": 4, "repeat_A": 3.0, "highest_hop": 2, "migration_barrier_eV": {"r²SCAN": 3.64, "PBEsol": 3.73, "RPBE": 3.28}}}], "at_the_boundary": [{"defect": "Ru in place of Ti, with one Ti vacancy", "searched": {"PET-MAD": {"starts": 131, "forms": 154, "paths": 855}, "r²SCAN": {"forms": 23, "paths": 17, "further_tops_looked_at": 5}}, "forms": [{"form": "A", "Ru": {"height_A": 1.18, "neighbours_A": {"N": [2.05, 2.09, 2.19, 2.26, 2.27], "Ti": [2.38]}, "next_atom_beyond_those_A": 2.74, "Voronoi_volume_A3": 10.8, "from_the_nearest_Ti_site_A": 0.17, "Bader_charge_e": 0.37}, "emptiest_Ti_site_before_it_was_emptied": {"height_A": 1.25, "neighbours_A": {"N": [2.0, 2.05, 2.05, 2.2, 2.2], "Ti": [2.5]}, "next_atom_beyond_those_A": 2.86, "Voronoi_volume_A3": 10.4}, "nearest_atom_to_that_site_now_A": 1.99, "Ru_to_that_A": 2.99, "over_the_lowest_form_eV": {"r²SCAN": 0.0}}, {"form": "B", "Ru": {"height_A": 1.17, "neighbours_A": {"N": [2.09, 2.09, 2.2, 2.23, 2.24], "Ti": [2.37]}, "next_atom_beyond_those_A": 2.73, "Voronoi_volume_A3": 10.7, "from_the_nearest_Ti_site_A": 0.12, "Bader_charge_e": 0.36}, "emptiest_Ti_site_before_it_was_emptied": {"height_A": 1.25, "neighbours_A": {"N": [2.0, 2.05, 2.05, 2.2, 2.2], "Ti": [2.5]}, "next_atom_beyond_those_A": 2.86, "Voronoi_volume_A3": 10.4}, "nearest_atom_to_that_site_now_A": 2.0, "Ru_to_that_A": 3.86, "over_the_lowest_form_eV": {"r²SCAN": 0.06}}, {"form": "C", "Ru": {"height_A": 1.21, "neighbours_A": {"N": [2.08, 2.09, 2.15, 2.21, 2.25], "Ti": [2.43]}, "next_atom_beyond_those_A": 2.69, "Voronoi_volume_A3": 10.8, "from_the_nearest_Ti_site_A": 0.21, "Bader_charge_e": 0.34}, "emptiest_Ti_site_before_it_was_emptied": {"height_A": 1.82, "neighbours_A": {"N": [2.04, 2.04, 2.14, 2.14, 2.2, 2.32]}, "next_atom_beyond_those_A": 2.91, "Voronoi_volume_A3": 10.0}, "nearest_atom_to_that_site_now_A": 2.19, "Ru_to_that_A": 4.3, "over_the_lowest_form_eV": {"r²SCAN": 1.01}}, {"form": "D", "Ru": {"height_A": 0.01, "neighbours_A": {"N": [2.05, 2.05, 2.27, 2.27]}, "next_atom_beyond_those_A": 2.62, "Voronoi_volume_A3": 12.4, "from_the_nearest_Ti_site_A": 0.56, "Bader_charge_e": 0.42}, "emptiest_Ti_site_before_it_was_emptied": {"height_A": 1.25, "neighbours_A": {"N": [2.0, 2.05, 2.05, 2.2, 2.2], "Ti": [2.5]}, "next_atom_beyond_those_A": 2.86, "Voronoi_volume_A3": 10.4}, "nearest_atom_to_that_site_now_A": 2.01, "Ru_to_that_A": 2.84, "over_the_lowest_form_eV": {"r²SCAN": 1.1}}, {"form": "E", "Ru": {"height_A": 0.05, "neighbours_A": {"N": [2.08, 2.08, 2.09, 2.11]}, "next_atom_beyond_those_A": 2.47, "Voronoi_volume_A3": 12.2, "from_the_nearest_Ti_site_A": 0.5, "Bader_charge_e": 0.59}, "emptiest_Ti_site_before_it_was_emptied": {"height_A": 1.25, "neighbours_A": {"N": [2.0, 2.05, 2.05, 2.2, 2.2], "Ti": [2.5]}, "next_atom_beyond_those_A": 2.86, "Voronoi_volume_A3": 10.4}, "nearest_atom_to_that_site_now_A": 2.01, "Ru_to_that_A": 3.65, "over_the_lowest_form_eV": {"r²SCAN": 1.17}}, {"form": "F", "Ru": {"height_A": 1.16, "neighbours_A": {"N": [2.09, 2.13, 2.2, 2.24, 2.24], "Ti": [2.36]}, "next_atom_beyond_those_A": 2.74, "Voronoi_volume_A3": 11.2, "from_the_nearest_Ti_site_A": 0.13, "Bader_charge_e": 0.41}, "emptiest_Ti_site_before_it_was_emptied": {"height_A": 0.0, "neighbours_A": {"N": [2.17, 2.17, 2.17, 2.17, 2.34, 2.34]}, "next_atom_beyond_those_A": 2.91, "Voronoi_volume_A3": 11.7}, "nearest_atom_to_that_site_now_A": 2.28, "Ru_to_that_A": 3.17, "over_the_lowest_form_eV": {"r²SCAN": 1.51}}, {"form": "G", "Ru": {"height_A": 1.22, "neighbours_A": {"N": [2.07, 2.08, 2.1, 2.21, 2.24], "Ti": [2.44]}, "next_atom_beyond_those_A": 2.68, "Voronoi_volume_A3": 10.6, "from_the_nearest_Ti_site_A": 0.21, "Bader_charge_e": 0.39}, "emptiest_Ti_site_before_it_was_emptied": {"height_A": 1.25, "neighbours_A": {"N": [2.0, 2.05, 2.05, 2.2, 2.2], "Ti": [2.5]}, "next_atom_beyond_those_A": 2.86, "Voronoi_volume_A3": 10.4}, "nearest_atom_to_that_site_now_A": 1.9, "Ru_to_that_A": 3.94, "host_atoms_well_off_their_sites": 1, "over_the_lowest_form_eV": {"r²SCAN": 1.89}}, {"form": "H", "Ru": {"height_A": 0.0, "neighbours_A": {"N": [2.07, 2.07, 2.07, 2.07]}, "next_atom_beyond_those_A": 2.52, "Voronoi_volume_A3": 12.4, "from_the_nearest_Ti_site_A": 0.5, "Bader_charge_e": 0.65}, "emptiest_Ti_site_before_it_was_emptied": {"height_A": 0.0, "neighbours_A": {"N": [2.17, 2.17, 2.17, 2.17, 2.34, 2.34]}, "next_atom_beyond_those_A": 2.91, "Voronoi_volume_A3": 11.7}, "nearest_atom_to_that_site_now_A": 2.24, "Ru_to_that_A": 3.07, "over_the_lowest_form_eV": {"r²SCAN": 2.74}}], "main_hops": [{"hop": 1, "between_forms": ["A", "A"], "atoms_that_move_A": [["Ru", 2.98]], "Ru_at_the_top": {"height_A": 1.04, "neighbours_A": {"N": [1.9, 1.95]}, "next_atom_beyond_those_A": 2.32, "Voronoi_volume_A3": 12.3, "Bader_charge_e": 0.05}, "top_over_its_two_ends_eV": {"r²SCAN": [1.25, 1.25]}, "top_over_the_lowest_form_eV": {"r²SCAN": 1.25}}, {"hop": 2, "between_forms": ["C", "G"], "atoms_that_move_A": [["Ti", 1.77]], "Ti_at_the_top": {"height_A": 1.06, "neighbours_A": {"N": [1.89, 1.93, 2.01]}, "next_atom_beyond_those_A": 2.58, "Voronoi_volume_A3": 11.6, "Bader_charge_e": 1.85}, "top_over_its_two_ends_eV": {"r²SCAN": [1.61, 0.74]}, "top_over_the_lowest_form_eV": {"r²SCAN": 2.63}}, {"hop": 3, "between_forms": ["D", "F"], "atoms_that_move_A": [["Ru", 2.74]], "Ru_at_the_top": {"height_A": 0.76, "neighbours_A": {"N": [2.04, 2.07], "Ti": [2.05]}, "next_atom_beyond_those_A": 2.41, "Voronoi_volume_A3": 13.1, "Bader_charge_e": 0.14}, "top_over_its_two_ends_eV": {"r²SCAN": [2.82, 2.41]}, "top_over_the_lowest_form_eV": {"r²SCAN": 3.93}}, {"hop": 4, "between_forms": ["H", "E"], "atoms_that_move_A": [["Ti", 3.35]], "Ti_at_the_top": {"height_A": 0.93, "neighbours_A": {"N": [1.95, 2.0]}, "next_atom_beyond_those_A": 2.33, "Voronoi_volume_A3": 12.2, "Bader_charge_e": 1.69, "moment_muB": 0.27}, "top_over_its_two_ends_eV": {"r²SCAN": [1.91, 3.48]}, "top_over_the_lowest_form_eV": {"r²SCAN": 4.65}}], "lowest_route_along_[1-10]": {"hops_in_a_repeat": 11, "repeat_A": {"[1-10]": 2.99, "[11-1]": 0.0}, "highest_hop": 2, "migration_barrier_eV": {"r²SCAN": 2.63, "PBEsol": 2.7, "RPBE": 2.19}}, "lowest_route_along_[11-1]": {"hops_in_a_repeat": 22, "repeat_A": {"[1-10]": 2.99, "[11-1]": 7.33}, "highest_hop": 4, "migration_barrier_eV": {"r²SCAN": 4.65, "PBEsol": 4.76, "RPBE": 3.84}}}], "result": {"in the perfect crystal": {"migration_barrier_eV": {"r²SCAN": 3.64, "PBEsol": 3.73, "RPBE": 3.28}}, "along [1-10]": {"migration_barrier_eV": {"r²SCAN": 2.63, "PBEsol": 2.7, "RPBE": 2.19}}, "along [11-1]": {"migration_barrier_eV": {"r²SCAN": 4.65, "PBEsol": 4.76, "RPBE": 3.84}}, "segregation_energy_eV_negative_if_bound": {"r²SCAN": -2.2, "PBEsol": -2.25, "RPBE": -2.01}, "easiest_top_over_the_lowest_state_in_the_perfect_crystal_eV": {"r²SCAN": 0.43, "PBEsol": 0.45, "RPBE": 0.18}, "easiest_direction_less_the_perfect_crystal_eV": {"r²SCAN": -1.01, "PBEsol": -1.03, "RPBE": -1.08}, "agreement": "The methods agree on the sign. In r²SCAN, PBEsol and RPBE the migration barrier is lower along the boundary. They span 0.07 eV, or 6% of the largest.", "with_the_segregation_energy_counted": {"about": "That difference plus the segregation energy is the change in the activation energy of the flux that this defect carries, while it's dilute and in equilibrium with the perfect crystal. A strongly bound one soon fills its sites, and then gains less. Another defect may carry more.", "easiest_direction_less_the_perfect_crystal_eV": {"r²SCAN": -3.21, "PBEsol": -3.28, "RPBE": -3.09}, "agreement": "The methods agree on the sign. In r²SCAN, PBEsol and RPBE that flux has a lower activation energy along the boundary. They span 0.19 eV, or 6% of the largest."}, "log10_rates": {"about": "The common logarithm of (kT/h) exp(−E/kT), per second, with that migration barrier as E. The prefactor is assumed, and entropies and correlation are left out, so it may be off by a few powers of ten. It's for a defect that is already there.", "at_100_C": {"easiest direction": {"r²SCAN": -22.6, "PBEsol": -23.6, "RPBE": -16.7, "spread": 6.9}, "perfect crystal": {"r²SCAN": -36.3, "PBEsol": -37.5, "RPBE": -31.4, "spread": 6.1}}, "at_400_C": {"easiest direction": {"r²SCAN": -6.5, "PBEsol": -7.1, "RPBE": -3.2, "spread": 3.9}, "perfect crystal": {"r²SCAN": -14.1, "PBEsol": -14.8, "RPBE": -11.4, "spread": 3.4}}}}, "structures": {"of": "Ru in place of Ti, with one Ti vacancy, at the boundary, relaxed in r²SCAN", "cell_A": [[5.9852, 7.3304, 0.0], [-5.9852, 7.3304, 0.0], [0.0, 0.0, 26.7566]], "boundary_at_z_A": 13.38, "symbols": "N N N N N N N N N N N N N N N N N N N N Ti Ti Ti Ti Ti Ti Ti Ti Ti Ti Ti Ti Ti Ti Ti Ti Ti Ti Ti Ti N N N N N N N N N N N N N N N N N N N N N N N N N N N N N N N N N N N N N N N N N N N N N N N N N N N N N N N N N N N N N N N N N N N N N N N N N N N N N N N N N N N N N N N N N N N N N N N N N N N N Ti Ti Ti Ti Ti Ti Ti Ti Ti Ti Ti Ti Ti Ti Ti Ti Ti Ti Ti Ti Ti Ti Ti Ti Ti Ti Ti Ti Ti Ti Ti Ti Ti Ti Ti Ti Ti Ti Ti Ti Ti Ti Ti Ti Ti Ti Ti Ti Ti Ti Ti Ti Ti Ti Ti Ti Ti Ti Ti Ti Ti Ti Ti Ti Ti Ti Ti Ti Ti Ti Ti Ti Ti Ti Ti Ti Ti Ti Ti Ti Ti Ti Ti Ti Ti Ti Ti Ti Ti Ti Ti Ti Ti Ti Ti Ti Ti Ti Ru", "lowest_form_A": [[-2.24, 7.58, 0.0], [-0.75, 12.22, 1.2], [-2.24, 9.83, 1.9], [-2.24, 9.83, 24.85], [-0.75, 12.22, 25.56], [0.75, 0.25, 0.0], [2.24, 4.88, 1.2], [0.75, 2.5, 1.9], [0.75, 2.5, 24.85], [2.24, 4.88, 25.56], [0.75, 7.58, 0.0], [2.24, 12.22, 1.2], [0.75, 9.83, 1.9], [0.75, 9.83, 24.85], [2.24, 12.22, 25.56], [3.74, 7.58, 0.0], [5.24, 12.22, 1.2], [3.74, 9.83, 1.9], [3.74, 9.83, 24.85], [5.24, 12.22, 25.56], [-2.24, 11.2, 0.0], [-0.75, 8.59, 1.25], [-2.24, 13.46, 1.82], [-2.24, 13.46, 24.94], [-0.75, 8.59, 25.5], [0.75, 3.87, 0.0], [2.24, 1.26, 1.25], [0.75, 6.13, 1.82], [0.75, 6.13, 24.94], [2.24, 1.26, 25.5], [0.75, 11.2, 0.0], [2.24, 8.59, 1.25], [0.75, 13.46, 1.82], [0.75, 13.46, 24.94], [2.24, 8.59, 25.5], [3.74, 11.2, 0.0], [5.24, 8.59, 1.25], [3.74, 13.46, 1.82], [3.74, 13.46, 24.94], [5.24, 8.59, 25.5], [-0.75, 14.65, 2.8], [-2.24, 12.24, 3.66], [-0.75, 9.78, 4.56], [-2.24, 14.65, 5.42], [-0.75, 12.22, 6.26], [-2.24, 9.76, 7.16], [-0.74, 7.31, 8.02], [-2.25, 12.2, 8.9], [-0.74, 9.73, 9.73], [-2.22, 7.31, 10.61], [-0.68, 12.08, 11.49], [-2.22, 9.74, 12.18], [-0.69, 14.45, 13.34], [-2.26, 9.8, 14.56], [-0.75, 12.18, 15.27], [-2.26, 7.37, 16.16], [-0.76, 9.77, 17.01], [-2.26, 12.23, 17.9], [-0.75, 7.34, 18.75], [-2.25, 9.78, 19.6], [-0.75, 12.24, 20.5], [-2.25, 14.67, 21.34], [-0.75, 9.79, 22.2], [-2.25, 12.24, 23.1], [-0.75, 14.65, 23.95], [2.24, 7.32, 2.8], [0.75, 4.9, 3.66], [2.25, 2.45, 4.56], [0.75, 7.32, 5.42], [2.25, 4.89, 6.27], [0.75, 2.43, 7.16], [2.25, -0.01, 8.0], [0.76, 4.87, 8.9], [2.26, 2.4, 9.75], [0.74, -0.01, 10.6], [2.23, 4.72, 11.5], [0.73, 2.41, 12.18], [2.28, 7.17, 13.41], [0.74, 2.46, 14.56], [2.23, 4.86, 15.19], [0.74, 0.03, 16.17], [2.24, 2.45, 17.0], [0.74, 4.89, 17.88], [2.24, 0.02, 18.77], [0.74, 2.45, 19.6], [2.24, 4.9, 20.5], [0.75, 7.34, 21.34], [2.24, 2.46, 22.2], [0.75, 4.91, 23.1], [2.24, 7.32, 23.95], [2.24, 14.65, 2.8], [0.75, 12.24, 3.66], [2.25, 9.78, 4.55], [0.75, 14.66, 5.42], [2.25, 12.23, 6.24], [0.75, 9.76, 7.13], [2.24, 7.3, 8.02], [0.74, 12.21, 8.84], [2.24, 9.75, 9.69], [0.77, 7.34, 10.6], [2.26, 12.12, 11.49], [0.78, 9.72, 12.17], [2.23, 14.4, 13.37], [0.74, 9.81, 14.57], [2.23, 12.18, 15.28], [0.74, 7.32, 16.06], [2.24, 9.76, 17.01], [0.74, 12.22, 17.91], [2.23, 7.34, 18.74], [0.74, 9.77, 19.6], [2.24, 12.23, 20.5], [0.74, 14.67, 21.34], [2.24, 9.79, 22.2], [0.75, 12.24, 23.1], [2.24, 14.65, 23.96], [5.24, 14.65, 2.8], [3.74, 12.24, 3.66], [5.24, 9.78, 4.56], [3.74, 14.65, 5.42], [5.24, 12.22, 6.26], [3.74, 9.76, 7.14], [5.23, 7.32, 8.01], [3.75, 12.2, 8.85], [5.25, 9.75, 9.74], [3.72, 7.37, 10.56], [5.18, 12.1, 11.49], [3.71, 9.7, 12.17], [5.14, 14.54, 13.43], [3.74, 9.8, 14.57], [5.23, 12.2, 15.2], [3.74, 7.35, 16.15], [5.24, 9.78, 17.0], [3.74, 12.23, 17.9], [5.23, 7.35, 18.77], [3.74, 9.78, 19.6], [5.24, 12.24, 20.5], [3.74, 14.67, 21.34], [5.24, 9.79, 22.2], [3.74, 12.24, 23.1], [5.24, 14.65, 23.95], [-0.74, 11.01, 2.79], [-2.24, 8.55, 3.71], [-0.76, 13.46, 4.5], [-2.25, 10.99, 5.42], [-0.74, 8.56, 6.27], [-2.24, 13.41, 7.16], [-0.76, 10.99, 7.98], [-2.21, 8.49, 8.91], [-0.77, 13.42, 9.72], [-2.21, 10.98, 10.66], [-0.7, 8.42, 11.64], [-0.72, 10.79, 13.34], [-2.24, 13.4, 14.58], [-0.78, 8.55, 15.16], [-2.25, 11.0, 16.14], [-0.76, 13.46, 17.06], [-2.25, 8.55, 17.86], [-0.76, 11.01, 18.77], [-2.25, 13.44, 19.62], [-0.75, 8.57, 20.48], [-2.25, 11.0, 21.33], [-0.75, 13.47, 22.26], [-2.24, 8.56, 23.05], [-0.75, 11.01, 23.97], [2.24, 3.68, 2.79], [0.75, 1.22, 3.71], [2.25, 6.13, 4.5], [0.76, 3.66, 5.43], [2.24, 1.24, 6.29], [0.73, 6.08, 7.16], [2.25, 3.65, 8.03], [0.73, 1.18, 8.92], [2.23, 6.09, 9.84], [0.72, 3.71, 10.7], [2.25, 1.18, 11.56], [2.25, 3.47, 13.35], [0.7, 6.2, 14.32], [2.23, 1.24, 15.2], [0.74, 3.72, 16.1], [2.22, 6.12, 17.0], [0.74, 1.23, 17.85], [2.24, 3.68, 18.76], [0.74, 6.1, 19.6], [2.24, 1.24, 20.48], [0.75, 3.68, 21.33], [2.24, 6.13, 22.25], [0.75, 1.23, 23.05], [2.25, 3.68, 23.97], [2.25, 11.0, 2.78], [0.75, 8.56, 3.7], [2.25, 13.46, 4.49], [0.74, 10.99, 5.44], [2.25, 8.54, 6.25], [0.76, 13.42, 7.12], [2.24, 11.0, 7.95], [0.77, 8.56, 8.85], [2.26, 13.41, 9.7], [0.8, 10.9, 10.58], [2.23, 8.27, 11.78], [0.77, 13.36, 12.13], [2.24, 10.76, 13.34], [0.76, 13.42, 14.62], [2.25, 8.57, 15.23], [0.74, 11.01, 16.16], [2.24, 13.45, 17.08], [0.74, 8.55, 17.85], [2.24, 10.99, 18.76], [0.74, 13.44, 19.62], [2.24, 8.57, 20.48], [0.75, 11.0, 21.33], [2.24, 13.47, 22.26], [0.75, 8.56, 23.06], [2.24, 11.01, 23.96], [5.24, 11.0, 2.78], [3.74, 8.55, 3.69], [5.25, 13.45, 4.5], [3.75, 10.99, 5.45], [5.24, 8.55, 6.28], [3.74, 13.43, 7.13], [5.25, 10.99, 7.99], [3.72, 8.59, 8.84], [5.29, 13.42, 9.78], [3.71, 10.9, 10.59], [5.21, 8.43, 11.64], [3.79, 13.34, 12.13], [5.2, 10.78, 13.37], [3.71, 13.42, 14.62], [5.24, 8.56, 15.21], [3.73, 11.01, 16.14], [5.25, 13.45, 17.0], [3.74, 8.54, 17.86], [5.23, 11.01, 18.76], [3.74, 13.44, 19.62], [5.23, 8.57, 20.48], [3.74, 11.0, 21.33], [5.24, 13.47, 22.25], [3.74, 8.56, 23.05], [5.24, 11.01, 23.97], [-2.25, 13.25, 12.2]], "top_of_the_easiest_route_A": [[-2.24, 7.58, 0.0], [-0.75, 12.22, 1.2], [-2.24, 9.83, 1.9], [-2.24, 9.83, 24.85], [-0.75, 12.22, 25.56], [0.75, 0.25, 0.0], [2.24, 4.88, 1.2], [0.75, 2.5, 1.9], [0.75, 2.5, 24.85], [2.24, 4.88, 25.56], [0.75, 7.58, 0.0], [2.24, 12.22, 1.2], [0.75, 9.83, 1.9], [0.75, 9.83, 24.85], [2.24, 12.22, 25.56], [3.74, 7.58, 0.0], [5.24, 12.22, 1.2], [3.74, 9.83, 1.9], [3.74, 9.83, 24.85], [5.24, 12.22, 25.56], [-2.24, 11.2, 0.0], [-0.75, 8.59, 1.25], [-2.24, 13.46, 1.82], [-2.24, 13.46, 24.94], [-0.75, 8.59, 25.5], [0.75, 3.87, 0.0], [2.24, 1.26, 1.25], [0.75, 6.13, 1.82], [0.75, 6.13, 24.94], [2.24, 1.26, 25.5], [0.75, 11.2, 0.0], [2.24, 8.59, 1.25], [0.75, 13.46, 1.82], [0.75, 13.46, 24.94], [2.24, 8.59, 25.5], [3.74, 11.2, 0.0], [5.24, 8.59, 1.25], [3.74, 13.46, 1.82], [3.74, 13.46, 24.94], [5.24, 8.59, 25.5], [-0.74, 14.64, 2.8], [-2.24, 12.22, 3.65], [-0.74, 9.76, 4.54], [-2.23, 14.63, 5.4], [-0.73, 12.19, 6.24], [-2.23, 9.72, 7.14], [-0.73, 7.28, 7.97], [-2.22, 12.15, 8.85], [-0.72, 9.7, 9.72], [-2.22, 7.28, 10.57], [-0.63, 12.02, 11.46], [-2.22, 9.71, 12.18], [-0.68, 14.39, 13.29], [-2.29, 9.86, 14.58], [-0.75, 12.22, 15.28], [-2.29, 7.39, 16.19], [-0.79, 9.83, 17.08], [-2.27, 12.28, 17.92], [-0.77, 7.37, 18.8], [-2.27, 9.82, 19.63], [-0.76, 12.26, 20.52], [-2.25, 14.69, 21.35], [-0.76, 9.81, 22.22], [-2.25, 12.26, 23.11], [-0.75, 14.66, 23.96], [2.25, 7.31, 2.8], [0.76, 4.89, 3.65], [2.26, 2.43, 4.54], [0.76, 7.3, 5.4], [2.26, 4.86, 6.24], [0.77, 2.4, 7.13], [2.26, -0.04, 7.97], [0.78, 4.83, 8.82], [2.27, 2.37, 9.73], [0.76, -0.06, 10.59], [2.2, 4.71, 11.47], [0.75, 2.35, 12.15], [2.34, 7.03, 13.09], [0.74, 2.53, 14.57], [2.22, 5.01, 15.24], [0.73, 0.05, 16.17], [2.21, 2.5, 17.02], [0.73, 4.93, 17.89], [2.22, 0.04, 18.79], [0.73, 2.48, 19.62], [2.23, 4.93, 20.5], [0.74, 7.36, 21.36], [2.23, 2.48, 22.21], [0.74, 4.92, 23.11], [2.24, 7.33, 23.96], [2.25, 14.64, 2.79], [0.75, 12.22, 3.65], [2.25, 9.76, 4.54], [0.76, 14.63, 5.4], [2.26, 12.2, 6.23], [0.76, 9.72, 7.13], [2.27, 7.27, 7.98], [0.77, 12.17, 8.83], [2.27, 9.69, 9.7], [0.78, 7.25, 10.57], [2.29, 12.08, 11.46], [0.8, 9.68, 12.17], [2.28, 14.36, 13.33], [0.66, 9.7, 14.6], [2.24, 12.18, 15.29], [0.65, 7.4, 16.32], [2.22, 9.85, 17.13], [0.74, 12.24, 17.93], [2.22, 7.38, 18.78], [0.73, 9.82, 19.65], [2.23, 12.26, 20.54], [0.74, 14.69, 21.36], [2.24, 9.8, 22.21], [0.74, 12.26, 23.12], [2.24, 14.66, 23.96], [5.24, 14.64, 2.8], [3.75, 12.22, 3.65], [5.25, 9.76, 4.54], [3.75, 14.63, 5.4], [5.25, 12.2, 6.22], [3.76, 9.73, 7.11], [5.26, 7.27, 7.98], [3.76, 12.16, 8.81], [5.26, 9.7, 9.69], [3.78, 7.33, 10.49], [5.24, 12.07, 11.48], [3.77, 9.67, 12.18], [5.33, 14.39, 13.31], [3.82, 9.86, 14.58], [5.17, 12.23, 15.34], [3.76, 7.36, 16.17], [5.22, 9.81, 17.02], [3.71, 12.25, 17.94], [5.22, 7.38, 18.77], [3.72, 9.81, 19.63], [5.22, 12.26, 20.51], [3.72, 14.69, 21.36], [5.23, 9.8, 22.21], [3.74, 12.26, 23.12], [5.23, 14.66, 23.96], [-0.74, 11.0, 2.78], [-2.24, 8.54, 3.7], [-0.74, 13.44, 4.49], [-2.23, 10.96, 5.42], [-0.73, 8.54, 6.25], [-2.23, 13.38, 7.13], [-0.73, 10.95, 7.98], [-2.22, 8.47, 8.87], [-0.74, 13.38, 9.71], [-2.22, 10.98, 10.64], [-0.72, 8.48, 11.52], [-0.73, 10.75, 13.32], [-2.22, 13.47, 14.58], [-0.87, 8.73, 15.42], [-2.26, 11.1, 16.17], [-0.74, 13.47, 17.1], [-2.28, 8.56, 17.92], [-0.78, 11.02, 18.78], [-2.26, 13.47, 19.63], [-0.76, 8.59, 20.52], [-2.26, 11.03, 21.35], [-0.76, 13.49, 22.28], [-2.25, 8.58, 23.06], [-0.75, 11.01, 23.97], [2.25, 3.67, 2.78], [0.76, 1.21, 3.69], [2.26, 6.11, 4.49], [0.78, 3.64, 5.4], [2.25, 1.2, 6.26], [0.75, 6.05, 7.1], [2.27, 3.62, 7.98], [0.76, 1.13, 8.88], [2.3, 6.04, 9.69], [0.71, 3.54, 10.56], [2.26, 1.14, 11.55], [0.74, 5.97, 12.09], [2.25, 3.46, 13.33], [1.01, 7.15, 14.44], [2.19, 1.32, 15.28], [0.71, 3.86, 16.07], [2.22, 6.21, 17.02], [0.72, 1.25, 17.87], [2.21, 3.72, 18.75], [0.72, 6.14, 19.62], [2.23, 1.28, 20.5], [0.74, 3.7, 21.34], [2.24, 6.15, 22.26], [0.74, 1.25, 23.06], [2.24, 3.68, 23.97], [2.25, 11.0, 2.78], [0.75, 8.54, 3.7], [2.25, 13.44, 4.48], [0.75, 10.97, 5.4], [2.26, 8.52, 6.25], [0.78, 13.38, 7.1], [2.26, 10.94, 7.95], [0.78, 8.44, 8.86], [2.26, 13.38, 9.67], [0.83, 10.89, 10.57], [2.32, 8.4, 11.49], [0.83, 13.3, 12.11], [2.25, 10.58, 13.46], [0.76, 13.43, 14.62], [0.77, 10.97, 16.15], [2.23, 13.48, 17.09], [0.77, 8.63, 17.91], [2.23, 11.07, 18.83], [0.73, 13.48, 19.65], [2.23, 8.59, 20.5], [0.74, 11.03, 21.36], [2.24, 13.48, 22.26], [0.74, 8.58, 23.07], [2.24, 11.01, 23.98], [5.24, 11.0, 2.78], [3.75, 8.54, 3.68], [5.25, 13.44, 4.48], [3.75, 10.96, 5.44], [5.26, 8.52, 6.25], [3.76, 13.4, 7.12], [5.26, 10.96, 7.93], [3.78, 8.57, 8.8], [5.27, 13.36, 9.68], [3.77, 10.92, 10.59], [5.25, 8.33, 11.66], [3.77, 13.34, 12.12], [5.24, 10.74, 13.32], [3.76, 13.42, 14.65], [5.18, 8.66, 15.31], [3.65, 10.96, 16.16], [5.2, 13.46, 17.08], [3.68, 8.57, 17.85], [5.21, 11.03, 18.77], [3.71, 13.46, 19.68], [5.22, 8.59, 20.49], [3.74, 11.03, 21.36], [5.24, 13.48, 22.27], [3.73, 8.58, 23.06], [5.23, 11.01, 23.97], [-2.18, 13.21, 12.15]]}, "run_times": ["search for forms and paths on the learned potential PET-MAD (239 atoms): 9,625 s on 16 vCPUs (AMD EPYC).", "r²SCAN relaxations of forms, paths and saddles in the DFT code, 13 runs (239 atoms): 21 to 204 s each on one H100.", "force constants on the learned potential PET-MAD, from which DFT's optimiser starts, 12 runs (239 atoms): 78 to 410 s each on 8 vCPUs (AMD EPYC, Intel Xeon).", "search for forms and paths on the learned potential PET-MAD, 10 runs (127 to 239 atoms): 4 to 529 s each on 8 vCPUs (AMD EPYC, Intel Xeon).", "r²SCAN single point, with a search for lower electronic states, in the DFT code, 16 runs (127 to 239 atoms): 31 to 135 s each on one H100.", "PBEsol stresses of the perfect crystal, for its lattice, in the DFT code (2 atoms): 5 s on 16 vCPUs (AMD EPYC).", "PBEsol single point, with a search for lower electronic states, in the DFT code, 6 runs (127 to 239 atoms): 22 to 42 s each on one H100.", "RPBE stresses of the perfect crystal, for its lattice, in the DFT code (2 atoms): 5 s on 16 vCPUs (AMD EPYC).", "RPBE single point, with a search for lower electronic states, in the DFT code, 6 runs (127 to 239 atoms): 20 to 54 s each on one H100.", "r²SCAN single point, with a search for lower electronic states, in the DFT code, in which at least one calculation stopped for want of memory (240 atoms): 1,612 s on 16 vCPUs (AMD EPYC).", "r²SCAN single point, with a search for lower electronic states, in the DFT code (240 atoms): 59 s on one H200.", "PBEsol single point, with a search for lower electronic states, in the DFT code, 2 runs (128 to 240 atoms): 151 to 1,224 s each on 16 vCPUs (AMD EPYC).", "RPBE single point, with a search for lower electronic states, in the DFT code, 2 runs (128 to 240 atoms): 141 to 1,173 s each on 16 vCPUs (AMD EPYC).", "r²SCAN relaxations of forms, paths and saddles in the DFT code, 5 runs (127 atoms): 479 to 1,106 s each on 8 vCPUs (AMD EPYC 9755).", "r²SCAN single point, with a search for lower electronic states, in the DFT code (128 atoms): 316 s on 16 vCPUs (AMD EPYC)."]}